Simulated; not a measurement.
{"material": "I4₁/amd Mo₂N(001) on P6₃/mmc MnSb(10-10)", "family": "joints between two conductors", "design": {"substrate": "MnSb", "film": "Mo2N", "fit": 1}, "method": "One abrupt interface between two stoichiometric slabs in vacuum, at 0 K, with the film strained to the substrate. Indices are on the axes of each space group's standard setting. Each crystal was relaxed beforehand in r²SCAN+rVV10 in VASP. The learned potential PET-MAD ranked its faces and endings, and with D3 chose the arrangement, and but for magnetic metals and some other magnets set the film's thinning and inner displacements and each slab's far face, which DFT holds as they are. r²SCAN+rVV10 in our DFT code (PAW, 480 eV, dipole correction) relaxed up to 6 Å on each side of the interface, and the same atoms of each slab alone, for up to three pairs of endings. The values are those of the pair with the highest work of separation less the cost of its two cuts, which is the potential's less what the bare slabs gain in DFT.", "check_against_measurements": {"summary": "The works were compared with published values for 30 pairs. The 6 pairs of solid elements, whose values rest on estimated surface energies, were 0.27 J/m² off (root mean square), but the 24 of a metal on a carbide, nitride or boride, mostly measured as liquid drops and then raised by 28% (the median by which the solid metals' calculated surface energies exceed their liquids' measured surface tensions), were 1.3 J/m² too high on average, and their differences hardly beat predicting none (1.15 against 1.26 J/m²). The work functions of 41 faces, nearly all of elements, were 0.31 eV off, and 0.11 eV too low on average. Works between other compounds, and the distance, are unchecked. About a fifth of the library was added after this comparison: most of its magnets, ordered alloys and semimetals, every crystal of over 24 atoms, and those with Pr, Nd or a noble gas.", "properties": {"work of separation": {"bar": "missed, with an error in a change of 1.18 J/m², against a bar of 0.45 and 1.44 for predicting no change", "least_change_taken_as_resolved": "1.45 J/m²"}, "contact potential": {"bar": "missed, with an error in a change of 0.41 eV, against a bar of 0.30 and 0.82 for predicting no change", "least_change_taken_as_resolved": "0.45 eV"}}}, "warnings": ["r²SCAN often makes a magnetic metal's moments too large, as it may MnSb's.", "Nothing tests how far the two crystals would react in time, or whether this interface could be grown. Other faces, endings or oxygen contents can give very different values."], "caution": "Some of these results are doubtful; see the notes after them.", "substrate": {"formula": "MnSb", "space_group": "P6_3/mmc", "lattice_lengths_A": [4.125, 4.125, 5.763], "face": "(10-10)", "cells_in_the_ending": 1, "outer_planes_before_relaxing": "Sb, Mn₂ at 1.2 Å, Sb at 2.4 Å", "on_the_relaxed_bare_face": "each element's outermost atom lies at a depth of 0.0 Å for Sb and 1.2 Å for Mn", "bare_work_function_eV": 4.64}, "film": {"formula": "Mo2N", "space_group": "I4_1/amd", "lattice_lengths_A": [4.255, 4.255, 7.913], "face": "(001)", "cells_in_the_ending": 1, "outer_planes_before_relaxing": "Mo₂N, Mo₂N at 2.1 Å", "on_the_relaxed_bare_face": "each element's outermost atom lies at a depth of 0.0 Å for N and 0.3 Å for Mo", "note": "The lattice lengths are the unstrained crystal's, and the bare levels the strained film's.", "bare_work_function_eV": 3.92}, "fit": "4 cells of Mo₂N(001) on 3 of MnSb(10-10), with [100] along [1-210], in 71.3 Å² and 120 atoms; the film is strained by +1.6% and −3.1% in the plane and +2.0% along its normal", "values": {"work_of_separation_J_per_m2": 1.85, "shortest_distance_across_A": 2.66, "contact_potential_eV": -0.72}, "standard_errors": {}, "definitions": {"work_of_separation_J_per_m2": "The energy to part the interface into two relaxed slabs, with the film still strained.", "shortest_distance_across_A": "The shortest distance between an atom of the substrate and one of the film.", "contact_potential_eV": "The film's work function less the substrate's, on the bare faces that join."}, "search": ["the learned potential PET-MAD, with D3's dispersion, relaxed 32 placings, and has a work of separation of 1.93 J/m² for this one", "MnSb ends, before relaxing and in one cell of its face, in Sb, Mn₂ at 1.2 Å, Sb at 2.4 Å", "Mo₂N ends, before relaxing and in one cell of its face, in Mo₂N, Mo₂N at 2.1 Å", "the potential has no spin, and was given V in place of Mn", "in the search, magnetic MnSb kept its bulk's structure throughout"], "other_endings": [], "bonding": "shortest distance across 2.66 Å (Mo–Sb, the film's atom first); contacts within 1.17 times their covalent radii and 0.7 Å of both atoms' shortest: Mo–Sb 14.0 per nm² at 2.66–3.11 Å, Mo–Mn 2.8 per nm² at 3.20 Å", "magnetism": ["bulk MnSb is ferromagnetic, with 3.8 µB on Mn and 3.7 µB for each formula unit, which came lowest from 6 collinear starts in VASP's r²SCAN before it was relaxed, by 80 meV for each magnetic atom; longer and non-collinear orders weren't tried, and the real crystal's may differ", "in our DFT code's spheres, which differ from VASP's, its magnetic atoms nearest the interface have 3.6 to 4.2 µB on Mn, against 3.9 µB on Mn at the bare face; inside the slab they have 3.8 µB on Mn", "with spins started as in the bulk, the joined cell has 91.1 µB, and its parts 89.0"], "moments_of_the_structures_atoms_bohr_magnetons": [-0.23, 4.0, 4.0, -0.17, -0.17, 3.81, 3.81, -0.17, -0.17, 3.69, 3.84, -0.16, -0.15, 3.87, 3.6, -0.06, -0.23, 3.99, 3.99, -0.17, -0.18, 3.79, 3.79, -0.17, -0.17, 3.85, 3.86, -0.16, -0.22, 4.18, 4.18, -0.06, -0.23, 4.0, 4.0, -0.17, -0.17, 3.81, 3.81, -0.16, -0.17, 3.84, 3.69, -0.15, -0.15, 3.6, 3.87, -0.06, -0.0, -0.01, 0.31, -0.03, 0.0, 0.01, 0.05, -0.0, 0.02, -0.01, 0.0, -0.03, 0.04, -0.0, 0.02, -0.11, 0.01, -0.01, -0.0, -0.01, 0.33, -0.03, 0.0, 0.01, 0.04, -0.0, 0.02, -0.01, 0.0, -0.02, 0.04, -0.0, 0.01, -0.25, 0.02, -0.02, -0.0, -0.01, 0.34, -0.03, 0.0, 0.01, 0.04, -0.0, 0.02, -0.02, 0.0, 0.0, 0.01, -0.0, 0.0, -0.12, 0.01, -0.03, -0.0, -0.01, 0.33, -0.03, 0.0, 0.01, 0.05, -0.0, 0.02, -0.02, 0.0, -0.02, 0.01, -0.0, 0.0, -0.11, 0.01, -0.03], "structure": {"cell_A": [[4.125, 0.0, 0.0], [0.0, 17.29, 0.0], [0.0, 0.0, 40.32]], "symbols": "Sb Mn Mn Sb Sb Mn Mn Sb Sb Mn Mn Sb Sb Mn Mn Sb Sb Mn Mn Sb Sb Mn Mn Sb Sb Mn Mn Sb Sb Mn Mn Sb Sb Mn Mn Sb Sb Mn Mn Sb Sb Mn Mn Sb Sb Mn Mn Sb Mo N Mo Mo N Mo Mo N Mo Mo N Mo Mo N Mo Mo N Mo Mo N Mo Mo N Mo Mo N Mo Mo N Mo Mo N Mo Mo N Mo Mo N Mo Mo N Mo Mo N Mo Mo N Mo Mo N Mo Mo N Mo Mo N Mo Mo N Mo Mo N Mo Mo N Mo Mo N Mo Mo N Mo", "substrate_atoms": 48, "positions_from_the_learned_potential_A": [[0.0, 1.44, 7.43], [2.06, 0.0, 8.62], [2.06, 2.88, 8.62], [4.12, 4.32, 9.81], [2.06, 1.44, 11.0], [4.12, 0.0, 12.19], [4.12, 2.88, 12.19], [2.06, 4.32, 13.38], [0.0, 1.44, 14.57], [2.06, 0.0, 15.76], [2.06, 2.88, 15.76], [4.12, 4.32, 16.95], [2.06, 1.44, 18.14], [0.0, 0.0, 19.33], [0.0, 2.88, 19.33], [2.06, 4.32, 20.52], [0.0, 7.2, 7.43], [2.06, 5.76, 8.62], [2.06, 8.64, 8.62], [4.12, 10.09, 9.81], [2.06, 7.2, 11.0], [4.12, 5.76, 12.19], [4.12, 8.64, 12.19], [2.06, 10.09, 13.38], [0.0, 7.2, 14.57], [2.06, 5.76, 15.76], [2.06, 8.64, 15.76], [4.12, 10.09, 16.95], [2.06, 7.2, 18.14], [0.0, 5.76, 19.33], [0.0, 8.64, 19.33], [2.06, 10.09, 20.52], [0.0, 12.97, 7.43], [2.06, 11.53, 8.62], [2.06, 14.41, 8.62], [4.12, 15.85, 9.81], [2.06, 12.97, 11.0], [4.12, 11.53, 12.19], [4.12, 14.41, 12.19], [2.06, 15.85, 13.38], [0.0, 12.97, 14.57], [2.06, 11.53, 15.76], [2.06, 14.41, 15.76], [4.12, 15.85, 16.95], [2.06, 12.97, 18.14], [0.0, 11.53, 19.33], [0.0, 14.41, 19.33], [2.06, 15.85, 20.52], [4.12, 9.54, 32.58], [2.06, 9.33, 32.89], [2.07, 7.21, 32.56], [4.12, 11.57, 30.82], [4.12, 9.38, 30.58], [2.06, 9.33, 30.7], [2.06, 11.59, 28.83], [4.12, 11.53, 28.66], [0.01, 9.38, 28.5], [2.06, 9.4, 26.94], [2.06, 11.55, 26.68], [0.0, 7.19, 26.61], [4.12, 9.39, 24.75], [2.06, 9.41, 24.93], [2.06, 7.2, 24.7], [0.01, 11.46, 22.69], [0.0, 9.31, 22.68], [2.06, 9.15, 22.92], [4.12, 5.21, 32.58], [2.06, 5.01, 32.89], [2.07, 2.89, 32.56], [4.12, 7.24, 30.82], [4.12, 5.05, 30.58], [2.06, 5.01, 30.7], [2.06, 7.27, 28.83], [4.12, 7.21, 28.66], [0.01, 5.06, 28.5], [2.06, 5.04, 26.94], [2.06, 7.22, 26.78], [0.0, 2.83, 26.57], [4.12, 5.03, 24.76], [2.06, 4.98, 24.93], [2.06, 2.86, 24.49], [0.01, 7.2, 22.76], [4.12, 5.09, 22.68], [2.06, 5.24, 22.92], [4.12, 0.89, 32.58], [2.06, 0.69, 32.89], [2.07, 15.86, 32.56], [4.12, 2.92, 30.82], [4.12, 0.73, 30.58], [2.06, 0.69, 30.7], [2.06, 2.95, 28.83], [4.12, 2.89, 28.66], [0.01, 0.74, 28.5], [2.07, 0.72, 26.83], [2.06, 2.88, 26.69], [4.12, 15.83, 26.55], [4.12, 0.73, 24.52], [2.06, 0.71, 24.71], [2.06, 15.84, 24.48], [0.01, 2.95, 22.69], [4.12, 0.78, 22.43], [2.06, 0.61, 22.64], [4.12, 13.86, 32.58], [2.06, 13.65, 32.89], [2.07, 11.54, 32.56], [4.12, 15.89, 30.82], [4.12, 13.7, 30.58], [2.06, 13.66, 30.7], [2.06, 15.91, 28.83], [4.12, 15.85, 28.66], [0.01, 13.7, 28.5], [2.07, 13.71, 26.83], [2.06, 15.86, 26.66], [0.0, 11.55, 26.58], [4.12, 13.7, 24.52], [2.06, 13.68, 24.71], [2.06, 11.54, 24.49], [0.0, 15.85, 22.5], [4.12, 13.62, 22.43], [2.06, 13.77, 22.64]], "relaxed_positions_A": [[0.0, 1.44, 7.43], [2.06, 0.0, 8.62], [2.06, 2.88, 8.62], [4.12, 4.32, 9.81], [2.06, 1.44, 11.0], [4.12, 0.0, 12.19], [4.12, 2.88, 12.19], [2.06, 4.32, 13.38], [0.0, 1.44, 14.57], [2.06, -0.01, 15.69], [2.06, 2.89, 15.77], [4.12, 4.36, 16.97], [2.06, 1.31, 18.06], [-0.0, -0.09, 19.32], [0.0, 2.73, 19.11], [2.06, 3.7, 20.38], [0.0, 7.2, 7.43], [2.06, 5.76, 8.62], [2.06, 8.64, 8.62], [4.12, 10.09, 9.81], [2.06, 7.2, 11.0], [4.12, 5.76, 12.19], [4.12, 8.64, 12.19], [2.06, 10.09, 13.38], [0.0, 7.2, 14.57], [2.06, 5.79, 15.84], [2.06, 8.61, 15.84], [4.12, 10.05, 16.98], [2.06, 7.2, 18.36], [0.0, 5.76, 19.77], [0.0, 8.65, 19.78], [2.06, 10.72, 20.39], [0.0, 12.97, 7.43], [2.06, 11.53, 8.62], [2.06, 14.41, 8.62], [4.12, 15.85, 9.81], [2.06, 12.97, 11.0], [4.12, 11.53, 12.19], [4.12, 14.41, 12.19], [2.06, 15.85, 13.38], [0.0, 12.97, 14.57], [2.06, 11.52, 15.77], [2.06, 14.42, 15.69], [4.12, 15.85, 16.86], [2.06, 13.1, 18.06], [-0.0, 11.68, 19.11], [-0.0, 14.49, 19.31], [2.06, 15.84, 20.58], [4.12, 9.52, 32.44], [2.06, 9.32, 32.76], [2.06, 7.2, 32.42], [4.12, 11.55, 30.68], [4.11, 9.36, 30.44], [2.05, 9.32, 30.57], [2.06, 11.58, 28.69], [4.11, 11.52, 28.53], [0.0, 9.37, 28.36], [2.06, 9.36, 26.77], [2.06, 11.53, 26.55], [-0.0, 7.2, 26.43], [4.12, 9.37, 24.56], [2.06, 9.39, 24.72], [2.06, 7.2, 24.45], [-0.0, 11.5, 22.57], [-0.0, 9.31, 22.48], [2.06, 9.3, 22.65], [4.12, 5.2, 32.44], [2.06, 5.0, 32.76], [2.06, 2.88, 32.42], [4.12, 7.23, 30.68], [4.11, 5.04, 30.44], [2.05, 5.0, 30.57], [2.06, 7.25, 28.69], [4.11, 7.2, 28.53], [0.0, 5.05, 28.36], [2.06, 5.05, 26.77], [2.06, 7.2, 26.59], [-0.0, 2.85, 26.43], [4.12, 5.04, 24.56], [2.06, 5.02, 24.72], [2.06, 2.88, 24.39], [0.0, 7.2, 22.63], [4.12, 5.1, 22.48], [2.06, 5.09, 22.65], [4.12, 0.88, 32.44], [2.06, 0.67, 32.76], [2.06, 15.85, 32.42], [4.12, 2.91, 30.68], [4.11, 0.72, 30.44], [2.05, 0.68, 30.57], [2.06, 2.93, 28.69], [4.11, 2.87, 28.53], [0.0, 0.72, 28.36], [2.06, 0.72, 26.72], [2.06, 2.88, 26.55], [4.12, 15.83, 26.42], [4.12, 0.74, 24.47], [2.06, 0.71, 24.62], [2.06, 15.85, 24.41], [-0.0, 2.91, 22.57], [4.12, 0.78, 22.39], [2.06, 0.64, 22.56], [4.12, 13.85, 32.44], [2.06, 13.64, 32.76], [2.06, 11.52, 32.42], [4.12, 15.87, 30.68], [4.11, 13.69, 30.44], [2.05, 13.64, 30.57], [2.06, 15.9, 28.69], [4.11, 15.84, 28.53], [0.0, 13.69, 28.36], [2.06, 13.68, 26.72], [2.06, 15.85, 26.55], [-0.0, 11.53, 26.43], [4.12, 13.68, 24.47], [2.06, 13.69, 24.62], [2.06, 11.52, 24.39], [-0.0, 15.85, 22.57], [4.12, 13.64, 22.39], [2.06, 13.75, 22.56]], "largest_force_eV_per_A": 0.263}, "notes_on_the_results": {"warnings": ["Relaxation hadn't settled in the joined cell (0.26 eV/Å)."]}, "run_times": ["structure search with the learned potential PET-MAD and D3 (120 atoms): 207 s on 16 vCPUs (AMD EPYC).", "r²SCAN+rVV10 relaxation of a slab in our DFT code, 3 runs (120 atoms): 3,841 to 6,044 s each on 16 vCPUs (AMD EPYC).", "r²SCAN+rVV10 single point of a slab in our DFT code (120 atoms): 1,574 s on 60 vCPUs (Intel Xeon).", "r²SCAN+rVV10 relaxation of a slab in our DFT code, 2 runs (48 to 72 atoms): 111 to 161 s each on 16 vCPUs (AMD EPYC).", "r²SCAN+rVV10 single point of a slab in our DFT code, 2 runs (48 to 72 atoms): 52 to 125 s each on 16 vCPUs (AMD EPYC)."]}